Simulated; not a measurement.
{"formula": "AgInAs2Se6", "space_group": "P-31c", "property": "electric field gradients and quadrupole couplings", "method": {"name": "r²SCAN+rVV10", "program": "dft", "known_error": "In our tests on 74 crystals, 83 quadrupole couplings of various elements lay typically 10% from the measured ones, and within 25% four times in five, though small ones can be far off."}, "notes": ["The gradients are for atoms at rest. Vzz is the tensor's principal value of largest size. A coupling is the size of eQVzz/h, for the isotope's tabulated quadrupole moment Q (Stone, IAEA, INDC(NDS)-0833, 2021).", "Spin–orbit coupling is left out, which can move the gradients at and beside In. In our tests it moved some heavy elements' by next to nothing, and Bi's in Bi₂Se₃ by over half.", "The remaining notes are on the crystal's structure and ground state.", "r²SCAN+rVV10 puts Cu's and Ag's filled d levels too high, so such a compound's gap is typically 0.6 to 1.1 eV too narrow, and can close."], "values": {"sites": {"Ag": {"Vzz_1e21_V_per_m2": -2.31, "asymmetry": 0.0}, "In": {"Vzz_1e21_V_per_m2": -2.68, "asymmetry": 0.0, "isotope": "115In", "quadrupole_coupling_size_MHz": 50.0, "highest_NQR_line_MHz": 8.34}, "As": {"Vzz_1e21_V_per_m2": -0.6, "asymmetry": 0.0, "Vzz_axis": "along c (towards a neighbouring As)", "isotope": "75As", "quadrupole_coupling_size_MHz": 4.5, "highest_NQR_line_MHz": 2.25}, "Se": {"Vzz_1e21_V_per_m2": 45.8, "asymmetry": 0.39}}}, "structure": {"cell": {"a": 6.586, "c": 13.594}, "sites": [["Ag", "2c", "1/3", "2/3", 0.25], ["In", "2a", 0, 0, 0.25], ["As", "4f", "1/3", "2/3", 0.6593], ["Se", "12i", -0.0007, 0.319, 0.1165]], "relaxed_in": "r²SCAN+rVV10", "starting_structure": "a calculated one from the Open Quantum Materials Database"}, "ground_state": {"method": "r²SCAN+rVV10", "program": "dft", "energy_above_hull_meV_per_atom": 63, "magnetic_order": "none"}, "notes_on_the_results": {"notes": ["By Löwdin's projections, As's p orbital along the axis of Vzz holds 1.03 electrons, and the two across it 0.96 each on average. These counts move charge from anions to cations, so they compare only between sites with like neighbours, and to about 0.03 electron. In our tests an imbalance of under 0.2 electron followed the gradient poorly."]}, "run_times": {"this_property": ["r²SCAN+rVV10 single point with electric field gradients (20 atoms, 108 k-points): 14 s on 16 vCPUs (Intel Xeon).", "r²SCAN+rVV10 single point (20 atoms, 108 k-points): 25 s on 16 vCPUs (Intel Xeon).", "Together these used 10 vCPU-minutes."]}}